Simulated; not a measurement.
{"formula": "BaTiNiP2", "space_group": "I-4m2", "property": "electric field gradients and quadrupole couplings", "method": {"name": "r²SCAN", "program": "our DFT code", "known_error": "In our tests on 74 crystals, 83 quadrupole couplings of various elements lay typically 10% from the measured ones, and within 25% four times in five, though small ones can be far off."}, "notes": ["The gradients are for atoms at rest. Vzz is the tensor's principal value of largest size. A coupling is the size of eQVzz/h, for the isotope's tabulated quadrupole moment Q (Stone, IAEA, INDC(NDS)-0833, 2021).", "The gradient at Ni is less sure than the known error says. In our repeats of gradients over 0.3 × 10²¹ V/m² that passed our other checks, our DFT code's and VASP's sizes differed by over a quarter at 17 of 48 sites of Ni and 12 of 44 of Ir, against 4% of all others."], "caution": "Some of these results are doubtful; see the notes after them.", "values": {"sites": {"Ba": {"Vzz_1e21_V_per_m2": -8.75, "asymmetry": 0.0, "isotope": "137Ba", "quadrupole_coupling_size_MHz": 49.9, "highest_NQR_line_MHz": 25.0}, "Ti": {"Vzz_1e21_V_per_m2": 3.65, "asymmetry": 0.0, "Vzz_axis": "along c", "isotope": "49Ti", "quadrupole_coupling_size_MHz": 21.8, "highest_NQR_line_MHz": 4.68}, "Ni": {"Vzz_1e21_V_per_m2": 2.71, "asymmetry": 0.0, "isotope": "61Ni", "quadrupole_coupling_size_MHz": 10.6, "highest_NQR_line_MHz": 5.31}, "P": {"Vzz_1e21_V_per_m2": 4.08, "asymmetry": 0.88}}}, "structure": {"cell": {"a": 3.934, "c": 13.05}, "sites": [["Ba", "2a", 0, 0, 0], ["Ti", "2c", 0, 0.5, 0.25], ["Ni", "2d", 0, 0.5, 0.75], ["P", "4e", 0, 0, 0.3516]], "relaxed_in": "r²SCAN", "starting_structure": "a calculated one from the Alexandria database"}, "ground_state": {"method": "r²SCAN", "program": "our DFT code", "energy_above_hull_meV_per_atom": 8, "magnetic_order": "none"}, "notes_on_the_results": {"notes": ["Where the asymmetry is near 1, Vzz's sign and axis say little.", "The remaining notes are on the crystal's structure and ground state.", "In r²SCAN, a gap as narrow as this crystal's is often half the real one, or less."]}, "run_times": {"this_property": ["Our DFT code, r²SCAN single point with electric field gradients, 2 runs (5 atoms): 27 s (1,944 k-points) and 45 s (3,969 k-points) on 4 vCPUs (AMD EPYC)."]}}